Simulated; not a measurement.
{"material": "amorphous Zn₄₂Ge₃₀Si₂₀In₈ oxide", "nominal_atomic_percent": {"Ge": 11.81, "In": 3.15, "O": 60.63, "Si": 7.87, "Zn": 16.54}, "how_its_cells_were_made": "The learned potential PET-MAD-S 1.6 cooled 6 melts of about 102 atoms (starting temperature 3200 to 3900 K) at 71 to 87 K/ps, with its pressure corrected to DFT's, to 45% of their starting temperature, and then to 300 K in a few ps. VASP, in r²SCAN+rVV10 without spin, then relaxed each glass's atoms and volume at 0 K. Springs kept the hot anions from pairing. So fast a quench leaves more disorder than a real glass has, and the composition may really crystallise or unmix.", "cell": "Number 6 of 6. One cell's values scatter about the glass's.", "atoms_in_the_cell": {"Ge": 12, "In": 4, "O": 63, "Si": 8, "Zn": 17}, "structure": {"method": "A learned potential's quench, last relaxed in r²SCAN+rVV10 by our DFT code.", "cubic_cell_side_angstrom": 11.076, "positions_angstrom": {"Ge": [[1.88, 1.5, 4.86], [7.5, 7.35, 2.03], [1.93, 11.06, 7.24], [0.35, 3.38, 2.75], [2.48, 7.78, 7.03], [0.18, 6.24, 3.55], [6.6, 4.14, 7.11], [9.37, 4.18, 9.13], [0.86, 5.25, 8.05], [2.87, 7.42, 10.93], [7.67, 3.27, 4.63], [8.88, 10.29, 0.32]], "In": [[10.47, 2.87, 6.2], [9.87, 8.6, 4.46], [6.76, 10.02, 3.31], [7.75, 4.36, 1.2]], "O": [[10.78, 4.83, 6.81], [6.01, 4.49, 0.13], [2.27, 6.3, 1.08], [0.29, 10.41, 1.56], [7.39, 10.19, 10.46], [0.43, 10.7, 8.18], [2.3, 4.28, 8.01], [5.08, 11.07, 1.08], [3.33, 2.48, 5.15], [5.96, 8.32, 6.15], [6.41, 5.94, 7.07], [8.04, 8.23, 3.46], [0.17, 4.7, 9.61], [7.61, 3.73, 8.47], [9.97, 2.69, 8.25], [3.07, 1.12, 7.98], [10.94, 10.29, 4.24], [8.45, 10.69, 2.0], [10.46, 4.85, 2.8], [4.69, 2.59, 1.48], [3.94, 6.81, 7.02], [1.25, 8.11, 10.59], [10.49, 6.68, 5.03], [2.56, 9.36, 7.89], [6.49, 2.54, 5.95], [4.92, 3.9, 7.65], [1.29, 1.68, 10.24], [5.3, 10.28, 9.17], [3.47, 4.1, 10.6], [7.36, 0.86, 8.4], [1.17, 6.99, 7.95], [0.97, 1.5, 6.42], [9.14, 5.94, 8.72], [8.69, 8.04, 6.17], [5.93, 3.9, 4.02], [4.82, 9.62, 3.71], [1.85, 3.81, 1.89], [5.09, 6.32, 4.73], [9.62, 8.73, 11.01], [7.16, 1.82, 0.87], [3.68, 6.83, 9.57], [10.57, 2.17, 1.88], [4.15, 5.15, 2.55], [8.06, 4.55, 5.82], [9.73, 0.55, 10.69], [10.8, 7.67, 2.66], [5.28, 2.24, 10.05], [2.53, 10.94, 5.56], [8.88, 1.98, 5.21], [3.77, 8.76, 0.48], [2.16, 9.38, 2.95], [8.87, 3.56, 10.69], [6.48, 8.59, 1.43], [8.43, 6.39, 0.88], [2.02, 8.07, 5.43], [7.51, 10.33, 5.48], [8.25, 3.28, 2.96], [1.68, 0.87, 3.22], [0.69, 2.97, 4.43], [6.7, 5.88, 2.65], [7.52, 9.35, 8.0], [6.14, 1.12, 3.22], [1.86, 5.79, 3.62]], "Si": [[5.42, 5.34, 3.51], [0.95, 10.45, 3.05], [2.57, 5.26, 2.25], [7.42, 8.99, 6.42], [5.77, 1.36, 1.61], [4.83, 3.41, 0.04], [5.36, 6.83, 6.24], [6.89, 10.49, 8.94]], "Zn": [[8.75, 1.56, 2.09], [10.8, 1.2, 9.14], [0.41, 1.0, 0.64], [3.24, 9.25, 4.64], [4.3, 0.82, 9.33], [7.69, 0.99, 6.47], [3.82, 9.85, 2.07], [9.07, 7.06, 10.23], [7.29, 2.31, 9.89], [4.0, 5.14, 8.85], [5.02, 2.14, 4.43], [0.96, 9.18, 9.15], [0.21, 8.49, 1.06], [9.21, 6.14, 6.51], [1.7, 3.49, 10.27], [5.49, 9.43, 11.03], [3.37, 2.88, 7.09]]}}, "density": {"method": "The volume that VASP's r²SCAN+rVV10 gave after the learned potential's quench.", "known_error": "It was 4% from the measured density (root mean square) in 45 oxide glasses and dense films.", "g_per_cm3": 4.49}, "thermal_conductivity": {"method": "Calculated by the harmonic theory of Allen and Feldman, in r²SCAN+rVV10 without spin, by our plane-wave PAW DFT code. That relaxed the cell's atoms again at its volume, to 0.003 eV/Å, and found its force constants by perturbation theory, at 500 eV and Γ. They were interpolated to 4×4×4 wavevectors, with the long-ranged forces of the Born charges. A mode's diffusivity sums its couplings to the others by the heat flux, and we gave that sum's delta function a Gaussian's standard deviation of 1.1 meV, which is four spacings of the lower half of the modes. The modes have Bose–Einstein statistics, and the structure is frozen at every temperature. Anharmonicity, the long free paths of sound waves, any electrons' heat and a film's interfaces are left out.", "known_error": "It usually reads low, and it failed its check on films. For about 55 bulk oxide glasses at room temperature, it gave a median 0.8 of the measured value, and 0.65 to 1.1 for eight in ten. About a quarter of those were measured as diffusivities, which we multiplied by our own heat capacities. For 19 oxide and nitride films the median was 0.8 too, but that range was 0.5 to 1.6, and it predicted the changes between one laboratory's films no better than assuming none. In–Zn and In–Ga–Zn oxides read 0.45 to 0.75, and no oxide of Hf or Zr could be checked. Other temperatures are nearly unchecked, and the cold values can be much lower still, as Si₃N₄'s was at 100 K.", "at_300_k_w_per_m_k": 0.67, "along_x_y_and_z_at_300_k_w_per_m_k": [0.638, 0.667, 0.705], "by_temperature_w_per_m_k": {"100 K": 0.407, "150 K": 0.519, "200 K": 0.59, "250 K": 0.637, "300 K": 0.67, "400 K": 0.712, "500 K": 0.736, "600 K": 0.75}}, "dielectric_response": {"method": "Perturbation theory in r²SCAN+rVV10 by our DFT code, on a shifted 2×2×2 mesh, with the ions' part from the harmonic modes at Γ. One soft mode can dominate that part in a cell.", "known_error": "These weren't themselves checked against measurements. In 356 oxide cells both constants were a median 2% above those of a method in VASP, whose static constant erred by about 25% against measured oxides. That one was 1.6 to 1.8 times too high for five of nine films with much La or Zr, and only 0.4 to 0.6 of the four highest measured constants, those of Nb₂O₅, SrTa₂O₆, LaLuO₃ and a bismuth borate.", "electronic_dielectric_constant": 3.2, "static_dielectric_constant": 9.86, "mean_born_charges_e": {"Ge": 3.37, "In": 3.22, "O": -1.82, "Si": 3.25, "Zn": 2.09}}, "run_times": ["r²SCAN+rVV10 relaxation, perturbation theory with a field and Allen–Feldman sums in our DFT code (104 atoms): 610 s on 16 vCPUs (AMD EPYC)."]}